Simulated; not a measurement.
{"formula": "Co3O2F4", "space_group": "P2_1/c", "property": "refractive index and optical absorption", "method": {"name": "r²SCAN+U by independent particles, moved to HSE06's gap, without excitons, local fields, phonons or spin–orbit coupling", "program": "dft", "known_error": "We have no test on magnets, and in our tests on 54 other crystals with direct gaps over 1.2 eV, it missed the refractive index measured below the gap by 3% on average."}, "notes": ["Those differ slightly, which adds to the error of any difference between the runs, and can by itself fail a check.", "In a magnet one shift for all transitions is crude, and those within an ion's own shell, which colour many such crystals, are missing.", "The onsets share the error of HSE06's gap. In our tests on 44 magnetic insulators of 3d metals, HSE06 missed the measured gap, mostly an edge of absorption, by 0.7 eV on average, and was usually too wide.", "Coordinates of k are in the reciprocal axes of the conventional cell.", "The remaining notes are on the crystal's structure and ground state.", "In our tests on five chlorides and bromides, the gap in r²SCAN with a U was up to 1.5 eV too narrow. We have tested no fluoride, whose gap may be several eV too narrow.", "r²SCAN+U can choose the wrong magnetic order, or give one to a crystal that really has none."], "values": {"refractive_index_at_long_wavelengths": 2.09, "electronic_permittivity": 4.37, "refractive_index_at_589_nm": 2.36, "refractive_index_at_589_nm_by_polarisation": {"at 48° from c": 2.07, "at 23° from a": 2.42, "along b": 2.59}, "birefringence_at_long_wavelengths": 0.3, "birefringence_at_589_nm": 0.522, "abbe_number": null, "onset_of_direct_absorption_at_1_per_μm_eV": 2.52, "onset_above_band_gap_eV": 0.01, "onset_of_direct_absorption_at_10_per_μm_eV": 2.54, "direct_absorption_at_589_nm_per_μm": 0, "efficiency_of_an_ideal_solar_cell_0.5_μm_thick_by_direct_absorption_percent": 12.2}, "structure": {"cell": {"a": 4.547, "b": 4.617, "c": 10.3, "beta": 115.88}, "sites": [["Co", "2a", 0, 0, 0], ["Co", "4e", 0.2872, 0.0376, 0.3264], ["O", "4e", 0.0331, 0.183, 0.8336], ["F", "4e", 0.3029, 0.6865, 0.9996], ["F", "4e", 0.3834, 0.226, 0.1692]], "relaxed_in": "r²SCAN+U (U = 2.3 eV on Co)", "starting_structure": "a calculated one from the Materials Project"}, "ground_state": {"method": "r²SCAN+U", "program": "dft", "energy_above_hull_meV_per_atom": 76, "magnetic_order": "antiferromagnetic"}, "notes_on_the_results": {"notes": ["Every transition is moved up by 1.07 eV, which makes the least direct gap 2.52 eV, as in HSE06. That is also its band gap, to within 0.02 eV.", "The transition across r²SCAN+U's least direct gap, at a point near k = (0.33, 0.38, −0.5), is weak: its Kane energy 2|p|²/m is 0.04 eV, as a mean over polarisations. No transition at that point up to 3.0 eV higher has a mean Kane energy of 1 eV. But absorption is strong just above that gap, so the transition across the least direct gap doesn't describe the edge.", "The polarisations' onsets lie close together: their spread, from where one reaches 1 per μm to where all do, is 0.04 eV.", "Up to 10 eV, the mean ε₂, smoothed by 0.1 eV, has peaks of 5.3 at 2.9 eV, 3.8 at 4.0 eV, 3.3 at 4.8 eV and 2.0 at 7.6 eV.", "The mean index rises by 0.7010 from 656 to 486 nm, for an Abbe number of 1.9, which doesn't count, since the crystal absorbs at or near those wavelengths.", "The mean indices, the absorption, its onsets and the efficiency are from n and k averaged over the three principal polarisations, whose permittivities are the eigenvalues of the complex tensor. The electronic permittivity is the mean of those eigenvalues in the static limit, and so needn't be the mean index squared.", "Sunlight (AM1.5G) offers 6.1 mA/cm² above the band gap of 2.51 eV, of which a film 500 nm thick on a mirror, with no reflection at its front, absorbs 6.0. With only the radiative loss of a perfect absorber with that gap, a film's efficiency would be 12.2%.", "The remaining notes are on the crystal's structure and ground state.", "The crystal's relaxation began in space group P2_1 with 18 atoms in the primitive cell, and ended within 0.03 Å of the higher symmetry of space group P2_1/c.", "In r²SCAN+U, a start with 4 of a cell's 6 Co atoms switched from high to low spin relaxes to about 576 meV per switched Co above the ground state, with its net moment held. Any remaining spins were started parallel, so that figure includes whatever that costs against their best order. Another of its starts ends closer, 236 meV per switched Co above the ground state, with some of its Co at 2.0 μB or less. The balance between spin states depends strongly on the U, so the real crystal may be in another.", "Its competing phases had fewer starts in their searches, so one with Co may have a lower state too, which would raise the energy above the hull."]}, "run_times": {"this_property": ["HSE06 single point with band energies (18 atoms, 50 k-points, bands at 12 k-points, spin-polarised): 1.9 min on 16 vCPUs (Intel Xeon).", "PBEsol+U single point (18 atoms, 18 k-points, spin-polarised): 16 s on 4 vCPUs (Intel Xeon).", "PBEsol+U single point (18 atoms, 18 k-points, spin-polarised): 5 s on 16 vCPUs (Intel Xeon).", "PBEsol+U search for the lowest filling of the orbitals (18 atoms, 18 k-points, spin-polarised, light settings): 81 s on 4 vCPUs (Intel Xeon).", "HSE06 single point with band energies (18 atoms, 50 k-points, bands at 14 k-points, spin-polarised): 13 min on 16 vCPUs (Intel Xeon).", "r²SCAN+U single point with independent-particle optics, 2 runs (18 atoms, 196 k-points, spin-polarised): 2.1 min (1 k-point for the optics, 53 empty bands) and 27 min (77 empty bands, k·p interpolation between the k-points) on 16 vCPUs (Intel Xeon).", "Together these used 12 vCPU-hours."]}}